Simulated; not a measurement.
{"formula": "Tl2ReBr2Cl4", "space_group": "I4/mmm", "property": "altermagnetism and spin splitting", "method": {"name": "r²SCAN+rVV10", "program": "dft", "known_error": "Its classing of a given order agreed with a second analysis for all 137 antiferromagnets in our tests, so it is as sure as the calculated order and structure."}, "notes": ["The values leave out spin–orbit coupling.", "The remaining notes are on the crystal's structure and ground state.", "Without a U, the gap in r²SCAN+rVV10 of a compound with moments on an open d shell can be several times too narrow.", "With spin–orbit coupling a gap in r²SCAN+rVV10 is usually too narrow, so it needn't be nearer the real one than the gap without.", "The magnetic orders were compared without spin–orbit coupling, which is strong on Re, and can change which is lowest.", "r²SCAN+rVV10 can choose the wrong magnetic order, or give one to a crystal that really has none."], "values": {"is_altermagnet": false, "largest_spin_moment_within_a_sphere_μB": 1.78}, "structure": {"cell": {"a": 6.962, "c": 10.051}, "sites": [["Tl", "4d", 0, 0.5, 0.25], ["Re", "2a", 0, 0, 0], ["Br", "4e", 0, 0, 0.2498], ["Cl", "8h", 0.2391, 0.2391, 0]], "relaxed_in": "r²SCAN+rVV10", "starting_structure": "a calculated one from the Alexandria database"}, "ground_state": {"method": "r²SCAN+rVV10", "program": "dft", "energy_above_hull_meV_per_atom": 1, "magnetic_order": "antiferromagnetic"}, "notes_on_the_results": {"notes": ["In the calculated order, spins are parallel out to 6.96 Å, and opposed in all of the Re–Re pairs at 7.03 Å and in none at 9.85 Å. The real crystal's pattern can be another.", "It isn't an altermagnet, since a translation takes one spin's atoms to the other's, which makes the two spins' bands the same at every k-point. None of the orders that were searched is one.", "The remaining notes are on the crystal's structure and ground state.", "The crystal's relaxation began in space group C2/m with 9 atoms in the primitive cell, and ended within 0.03 Å of the higher symmetry of space group I4/mmm."]}}